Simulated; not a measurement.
{"formula": "Fe2P", "space_group": "P-62m", "property": "orbital make-up of the electronic states", "method": {"name": "r²SCAN, with Löwdin's projections of the states", "program": "our DFT code", "known_error": "In our tests on 61 crystals, our DFT code and VASP agreed within 0.05 eV on a centre and 1 point on a share nine times in ten, but another choice of orbitals often changes a share by 10 to 60% of itself, and typically moves a centre by 0.1 eV, or by 0.3 for an early metal's d and 0.7 for a metal's p."}, "notes": ["Our DFT code projects the states on free atoms' orbitals, made orthogonal by Löwdin's method, and our own script averages over energy, so counts and shares are approximate.", "A shell's centre is the mean energy of the middle 80% of its filled states, over all its element's atoms, and its marks are the means around their 10% and 90% points. Its count includes its share of the bonds, so a formally empty shell has one too.", "Energies are from the Fermi level, and states are counted down to −12 eV, or −17 for P 3p. A shell may have gaps between its marks, so its centre is a mean and needn't be a level. Weight in a distant band can pull a mark far out, and the centre too.", "Densities of states are of both spins, and are converged to about 5%, except beside narrow peaks and in dips. Those at the Fermi level are averaged over about 0.1 eV, so beside a steep edge they take in its tail.", "The rest of the states lies in shells that aren't named, such as most elements' outer s, or in no orbital, as between the atoms. Most metals' empty p shells aren't projected on, so their neighbours' counts and shares take in part of that weight.", "The remaining notes are on the crystal's structure and ground state.", "A real form can lie above another if it is made at high pressure or temperature. DFT can also misrank two forms, as r²SCAN puts rutile above anatase, and hcp Co above bcc.", "r²SCAN puts the magnetic metals Cr, Fe and Co too low in energy beside many of their compounds, so one that has been made can seem unstable, most of all where that element is among its competing phases.", "A non-collinear magnetic order, of which none was calculated, may be lower.", "r²SCAN can give a metal moments that are too large, or that the real one lacks, and can choose the wrong order."], "caution": "The crystal's structure or ground state is in some doubt; see the notes after the results.", "structure": {"cell": {"a": 5.783, "c": 3.403}, "sites": [["Fe", "3f", 0.413, 0, 0], ["Fe", "3g", 0.7429, 0, 0.5], ["P", "1a", 0, 0, 0], ["P", "2d", "1/3", "2/3", 0.5]], "relaxed_in": "r²SCAN", "starting_structure": "a measured one from the Crystallography Open Database"}, "values": {"filled_shells": {"Fe 3d": {"electrons_per_atom": 6.9, "centre_eV": -2.54, "lower_mark_eV": -5.3, "upper_mark_eV": -0.6}, "P 3p": {"electrons_per_atom": 3.8, "centre_eV": -5.77, "lower_mark_eV": -7.8, "upper_mark_eV": -2.9}}, "states_at_the_fermi_level_per_eV_per_atom": 0.45, "mean_states_per_eV_per_atom_in_ranges_from_the_fermi_level": {"−1.5 to 0 eV": 1.0, "−0.3 to 0 eV": 0.59, "0 to 0.3 eV": 0.55, "0 to 1.5 eV": 0.75}, "shares_at_the_fermi_level_percent": {"Fe 3d": 91, "P 3p": 4, "the rest": 5}, "states_at_the_fermi_level_per_eV_per_atom_of_its_element": {"Fe 3d": 0.61, "P 3p": 0.059}}, "ground_state": {"method": "r²SCAN", "program": "our DFT code", "energy_above_hull_meV_per_atom": 19, "magnetic_order": "ferromagnetic"}, "notes_on_the_results": {"notes": ["Within 1.5 eV of the Fermi level the density of states, per eV and atom and averaged over about 0.1 eV, is highest (1.46) at −1.40 eV. Within 1.5 eV of the Fermi level it is lowest (0.40) at +0.40 eV.", "The remaining notes are on the crystal's structure and ground state.", "Another structure of this formula, one built by analogy with a form of Co₂P, in space group Pnma, lies 12 meV per atom below the crystal."]}, "run_times": {"this_property": ["Our DFT code, r²SCAN single point with density of states (9 atoms, 490 k-points, 3,211-point k-mesh for the density of states, spin-polarised): 45 s on 16 vCPUs (AMD EPYC)."]}}